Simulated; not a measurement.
{"material": "amorphous SiO₂/largely crystalline HfO₂ with an oxide layer of 50% Ba and 50% W", "family": "dipole layers between amorphous silica and largely crystalline hafnia", "design": {"dopant": "Ba", "codopant": "W", "share": 50}, "added_cations_1e14_per_cm2": {"Ba": 3.63, "W": 3.63}, "method": "Learned potentials made this structure. NEP89 quenched the two films, and PET-MAD relaxed them, and then, with every mass set to 25 u, melted the middle of the stack at 5000 K, held it at 3200 K for 4.5 ps, cooled it to 1400 K in 9 ps and then to 100 K, and relaxed it. r²SCAN at 500 eV (PAW, Γ point, dipole correction) then relaxed it for up to 12 steps, towards 0.12 eV/Å. Atoms tagged 0 stayed where the potentials put them, and those tagged 2 moved as one body. The undoped stacks' and crystalline oxides' values were calculated beforehand in the DFT code, with the same PAW files. A threshold shift is the vacuum step of a blank, which is the same stack with a layer of HfO₂, less this stack's.", "check_against_measurements": "This method missed its check: for six elements, differences between mean shifts were 0.32 V off, where 0.25 was allowed and predicting no change gives 0.44. That supports a large change's direction, and not its size. The other quantities are unchecked. No measured shift was compared for Ba. No measured shift was compared for W.", "limits": "There is no silicon channel, gate metal or fixed charge, and the layer was put at the interface by hand. The potentials have no explicit long-range electrostatics. PET-MAD's energies favour large dipoles more than r²SCAN's do, so it probably exaggerates differences between layers. The slab's free faces can set its gap. The melt's height is fixed by an assumed volume for each oxide, which the added thickness mostly repeats.", "note": "This is one small glass. Its step scatters from glass to glass by 0.6 to 1.2 V, depending on the layer, so only the mean of many is a prediction. A state's shares are as the DFT code divides it among the atoms, and another division would give other shares.", "zero_of_the_shifts": "The blank only adds HfO₂ to HfO₂, which should shift nothing, yet its vacuum step lies 0.26 ± 0.05 V from that of the stack with no layer, for an unknown cause. So the zero of these shifts is unsure by about that much, and those from the blank were mostly more negative than the measured ones.", "threshold_shift_of_all_cells_V": {"mean": -0.804, "standard_error": 0.086, "cells": 128, "mean_from_the_stack_with_no_layer": -0.54}, "r2SCAN": {"vacuum_step_hafnia_less_silica_eV": -0.234, "slab_gap_eV": 3.601, "highest_filled_state_shares": {"O": 0.95, "Si": 0.0, "Hf": 0.03, "W": 0.0, "Ba": 0.03}, "lowest_empty_state_shares": {"O": 0.43, "Si": 0.01, "Hf": 0.01, "W": 0.53, "Ba": 0.02}, "threshold_shift_V": -1.131, "largest_force_left_eV_per_angstrom": 0.081, "dopants": {"Ba": {"effective_coordination_number": 5.08, "oxygen_bond_angstrom": 2.638, "share_of_its_oxygens_on_Si": 0.14, "share_of_its_oxygens_on_Hf": 0.48}, "W": {"effective_coordination_number": 4.02, "oxygen_bond_angstrom": 1.8, "share_of_its_oxygens_on_Si": 0.18, "share_of_its_oxygens_on_Hf": 0.29}}, "Si_O_Si_bridges": 46, "oxygens_on_one_Si": 4, "O_O_bonds": 0}, "structure_from_the_learned_potentials": {"cell_angstrom": [10.5, 10.5, 30.0], "elements": "O O O O O Si Si O Si Si Si Si O O O O O O Si O O O Si O Si Si O Si Si O O O O O O Si O O O O Si O O O O Si Si Si O O O Si Si Si O O O O O O O Si O O O Si O O Si Si O O Hf O O O Hf Hf O O O O Hf O O Hf O O Hf O Hf O O O Hf O O O O O Hf Hf O O O O O O O Hf O O O O O O O Hf Hf Hf Hf O O O O O Hf O O Hf Hf O O Hf Hf O O Hf Hf O Hf Hf O O O W O Ba O W O O O O O O Ba Ba O Ba W O O O W O O O", "tags": "000111011101001011000011101100111010001100010100101011000010011110001111122112112121112111222211122221122222211211121122211122222212112112111221111111111111111111111111", "positions_angstrom": [[0.65, 7.372, 8.48], [7.923, 1.244, 8.709], [8.606, 9.774, 5.696], [5.26, 1.016, 19.266], [3.221, 10.465, 10.489], [8.088, 6.715, 9.778], [7.054, 9.508, 6.139], [7.106, 6.735, 11.078], [8.12, 2.81, 9.058], [5.752, 5.957, 11.404], [3.577, 5.791, 7.071], [3.642, 9.926, 13.455], [9.646, 9.429, 8.004], [1.666, 3.479, 5.144], [9.024, 8.001, 10.004], [0.365, 2.667, 7.242], [0.68, 4.667, 11.165], [2.81, 6.977, 10.736], [6.63, 6.561, 6.874], [2.725, 1.775, 6.766], [2.504, 6.864, 6.472], [7.392, 6.573, 8.319], [1.356, 1.604, 12.861], [1.182, 1.364, 11.235], [6.132, 3.006, 11.365], [6.426, 0.661, 8.446], [5.713, 0.304, 9.844], [9.639, 4.316, 10.92], [10.016, 9.482, 6.436], [9.395, 3.806, 5.371], [9.382, 2.957, 10.073], [9.015, 5.42, 9.947], [4.886, 10.24, 12.42], [0.58, 0.2, 6.252], [4.755, 2.145, 11.32], [1.262, 1.297, 7.255], [8.175, 3.65, 7.684], [7.003, 2.709, 5.445], [6.78, 3.256, 9.907], [5.031, 5.818, 9.961], [0.353, 3.848, 6.095], [1.536, 0.612, 8.684], [5.041, 6.431, 7.163], [1.944, 3.175, 13.011], [3.737, 4.37, 6.325], [3.187, 7.098, 12.327], [5.783, 1.675, 5.754], [3.136, 2.977, 5.76], [9.003, 4.308, 12.419], [4.432, 2.27, 5.027], [2.6, 0.651, 13.331], [7.929, 3.869, 6.098], [3.424, 5.666, 9.975], [1.646, 0.212, 10.219], [6.676, 9.743, 7.712], [6.801, 7.912, 5.969], [5.627, 1.62, 7.389], [6.175, 0.134, 5.312], [4.788, 6.744, 12.444], [0.434, 5.36, 6.712], [0.163, 8.031, 6.019], [10.306, 8.565, 9.208], [0.706, 9.374, 10.301], [5.915, 4.466, 12.065], [2.868, 8.553, 12.9], [0.928, 6.899, 6.925], [2.892, 5.455, 8.502], [7.207, 5.324, 5.987], [4.633, 0.535, 11.019], [1.996, 4.458, 12.047], [3.161, 4.374, 10.926], [2.382, 5.785, 12.976], [1.23, 5.248, 17.198], [1.495, 0.043, 22.96], [10.239, 8.148, 24.97], [6.739, 6.443, 21.327], [6.795, 7.64, 19.609], [3.242, 1.459, 23.444], [1.565, 5.982, 19.258], [10.128, 1.191, 21.33], [6.744, 0.09, 24.915], [1.257, 1.016, 19.287], [10.24, 6.708, 23.447], [1.657, 8.602, 15.539], [6.708, 3.894, 21.163], [8.493, 4.929, 20.894], [4.991, 7.822, 23.156], [3.471, 9.135, 20.502], [1.578, 10.203, 20.745], [6.65, 9.2, 20.832], [4.992, 9.296, 24.545], [8.502, 5.294, 22.961], [3.241, 0.09, 24.916], [8.488, 7.82, 23.159], [10.237, 2.34, 19.55], [3.211, 1.034, 21.358], [8.244, 6.22, 19.344], [6.738, 8.148, 24.973], [4.991, 2.574, 23.153], [6.743, 5.339, 24.916], [4.992, 4.045, 24.544], [1.658, 4.946, 20.948], [8.607, 0.843, 19.253], [10.244, 5.339, 24.92], [3.242, 5.34, 24.918], [3.242, 8.15, 24.971], [8.503, 0.042, 22.961], [1.494, 5.292, 22.961], [10.244, 0.088, 24.918], [10.239, 7.455, 19.422], [10.404, 3.841, 20.91], [8.492, 2.571, 23.158], [3.217, 6.435, 21.239], [9.078, 9.843, 16.636], [10.452, 5.012, 15.376], [1.491, 7.821, 23.16], [10.163, 6.588, 17.624], [3.096, 7.54, 19.198], [3.24, 6.71, 23.445], [6.739, 6.71, 23.447], [1.492, 9.295, 24.546], [5.04, 6.65, 19.288], [10.178, 6.378, 21.209], [5.455, 3.847, 18.995], [4.996, 0.047, 22.96], [10.244, 2.898, 24.968], [8.492, 9.294, 24.546], [6.74, 2.9, 24.969], [1.494, 2.571, 23.156], [1.494, 4.044, 24.545], [8.646, 10.163, 20.962], [3.244, 2.899, 24.97], [8.648, 8.818, 19.243], [4.996, 5.036, 20.69], [6.741, 1.461, 23.445], [10.312, 9.126, 21.145], [8.443, 3.44, 19.317], [8.495, 4.044, 24.545], [4.921, 10.478, 20.887], [6.805, 1.218, 21.347], [6.684, 2.423, 19.663], [10.243, 1.458, 23.444], [4.993, 5.295, 22.959], [3.269, 3.898, 20.595], [4.206, 7.064, 15.188], [7.338, 1.984, 14.167], [0.546, 3.59, 18.178], [8.206, 4.812, 17.153], [1.359, 8.632, 19.267], [7.849, 10.208, 17.788], [4.065, 9.724, 14.985], [8.439, 3.201, 14.865], [7.169, 2.178, 12.313], [7.102, 1.244, 17.294], [2.724, 4.178, 16.504], [0.038, 1.28, 13.627], [3.292, 2.338, 18.216], [10.035, 9.395, 14.249], [7.74, 0.324, 14.477], [4.288, 4.585, 14.717], [9.311, 5.334, 14.002], [6.603, 8.883, 17.823], [9.941, 6.787, 13.295], [7.804, 5.854, 14.714], [3.295, 8.283, 16.107], [5.753, 2.355, 14.811], [2.633, 6.828, 17.259], [3.812, 8.939, 17.74]]}, "structure_after_r2SCAN": {"cell_angstrom": [10.5, 10.5, 30.0], "elements": "O O O O O Si Si O Si Si Si Si O O O O O O Si O O O Si O Si Si O Si Si O O O O O O Si O O O O Si O O O O Si Si Si O O O Si Si Si O O O O O O O Si O O O Si O O Si Si O O Hf O O O Hf Hf O O O O Hf O O Hf O O Hf O Hf O O O Hf O O O O O Hf Hf O O O O O O O Hf O O O O O O O Hf Hf Hf Hf O O O O O Hf O O Hf Hf O O Hf Hf O O Hf Hf O Hf Hf O O O W O Ba O W O O O O O O Ba Ba O Ba W O O O W O O O", "tags": "000111011101001011000011101100111010001100010100101011000010011110001111122112112121112111222211122221122222211211121122211122222212112112111221111111111111111111111111", "positions_angstrom": [[0.65, 7.372, 8.48], [7.923, 1.244, 8.709], [8.606, 9.774, 5.696], [4.9, 0.745, 19.35], [3.22, 10.419, 10.475], [8.058, 6.702, 9.794], [7.054, 9.508, 6.139], [7.059, 6.723, 11.078], [8.098, 2.81, 9.061], [5.728, 5.905, 11.431], [3.577, 5.791, 7.071], [3.61, 9.817, 13.492], [9.646, 9.429, 8.004], [1.666, 3.479, 5.144], [9.005, 7.984, 9.998], [0.365, 2.667, 7.242], [0.631, 4.633, 11.199], [2.787, 6.891, 10.76], [6.63, 6.561, 6.874], [2.725, 1.775, 6.766], [2.504, 6.864, 6.472], [7.392, 6.573, 8.319], [1.337, 1.497, 12.895], [1.179, 1.299, 11.262], [6.108, 2.958, 11.355], [6.426, 0.661, 8.446], [5.709, 0.289, 9.846], [9.593, 4.293, 10.953], [10.016, 9.482, 6.436], [9.395, 3.806, 5.371], [9.352, 2.949, 10.078], [8.975, 5.403, 9.978], [4.853, 10.163, 12.441], [0.58, 0.2, 6.252], [4.733, 2.091, 11.337], [1.262, 1.297, 7.255], [8.175, 3.65, 7.684], [7.003, 2.709, 5.445], [6.736, 3.23, 9.886], [5.005, 5.73, 9.991], [0.353, 3.848, 6.095], [1.536, 0.612, 8.684], [5.041, 6.431, 7.163], [1.887, 3.094, 13.025], [3.737, 4.37, 6.325], [3.161, 7.011, 12.352], [5.783, 1.675, 5.754], [3.136, 2.977, 5.76], [8.935, 4.252, 12.435], [4.432, 2.27, 5.027], [2.615, 0.589, 13.369], [7.929, 3.869, 6.098], [3.399, 5.59, 9.992], [1.647, 0.179, 10.215], [6.676, 9.743, 7.712], [6.801, 7.912, 5.969], [5.627, 1.62, 7.389], [6.175, 0.134, 5.312], [4.766, 6.696, 12.465], [0.434, 5.36, 6.712], [0.163, 8.031, 6.019], [10.29, 8.55, 9.207], [0.709, 9.345, 10.284], [5.911, 4.41, 12.072], [2.825, 8.474, 12.89], [0.928, 6.899, 6.925], [2.892, 5.455, 8.502], [7.207, 5.324, 5.987], [4.624, 0.477, 11.041], [1.955, 4.373, 12.049], [3.09, 4.275, 10.897], [2.365, 5.686, 12.983], [0.938, 5.028, 17.323], [1.102, -0.282, 23.05], [9.846, 7.823, 25.06], [6.36, 6.136, 21.397], [6.418, 7.347, 19.681], [2.849, 1.135, 23.534], [1.229, 5.759, 19.334], [9.709, 0.902, 21.4], [6.35, -0.235, 25.005], [0.841, 0.739, 19.378], [9.847, 6.383, 23.537], [1.499, 8.529, 15.526], [6.314, 3.597, 21.275], [8.096, 4.648, 20.982], [4.598, 7.498, 23.246], [3.102, 8.862, 20.567], [1.188, 9.924, 20.832], [6.251, 8.9, 20.899], [4.598, 8.971, 24.635], [8.109, 4.97, 23.051], [2.848, -0.234, 25.006], [8.095, 7.496, 23.249], [9.836, 2.077, 19.642], [2.822, 0.741, 21.431], [7.878, 5.936, 19.42], [6.344, 7.824, 25.063], [4.598, 2.249, 23.243], [6.35, 5.014, 25.006], [4.599, 3.721, 24.634], [1.263, 4.689, 21.032], [8.172, 0.564, 19.303], [9.851, 5.014, 25.01], [2.849, 5.016, 25.008], [2.849, 7.826, 25.061], [8.11, -0.282, 23.051], [1.101, 4.968, 23.051], [9.851, -0.236, 25.008], [9.867, 7.196, 19.518], [10.017, 3.552, 21.009], [8.099, 2.247, 23.248], [2.832, 6.145, 21.338], [8.723, 9.518, 16.704], [10.312, 4.84, 15.452], [1.098, 7.496, 23.25], [9.817, 6.333, 17.706], [2.733, 7.308, 19.255], [2.847, 6.386, 23.536], [6.346, 6.385, 23.537], [1.099, 8.971, 24.636], [4.645, 6.389, 19.379], [9.806, 6.083, 21.286], [5.071, 3.587, 19.104], [4.603, -0.278, 23.05], [9.85, 2.574, 25.058], [8.099, 8.97, 24.636], [6.347, 2.575, 25.059], [1.101, 2.246, 23.246], [1.101, 3.72, 24.635], [8.247, 9.878, 21.041], [2.851, 2.574, 25.06], [8.261, 8.534, 19.335], [4.595, 4.763, 20.785], [6.348, 1.137, 23.535], [9.92, 8.836, 21.216], [8.046, 3.164, 19.396], [8.102, 3.72, 24.635], [4.545, 10.199, 20.976], [6.421, 0.913, 21.435], [6.294, 2.161, 19.786], [9.85, 1.133, 23.534], [4.6, 4.971, 23.049], [2.86, 3.628, 20.672], [3.98, 6.835, 15.287], [7.265, 1.908, 14.112], [0.166, 3.374, 18.3], [7.959, 4.562, 17.218], [0.984, 8.384, 19.344], [7.472, 9.907, 17.836], [3.978, 9.513, 15.019], [8.383, 3.084, 14.846], [7.165, 2.098, 12.251], [6.721, 0.887, 17.244], [2.439, 3.935, 16.683], [0.026, 1.146, 13.658], [2.884, 2.038, 18.366], [9.844, 9.29, 14.351], [7.643, 0.252, 14.441], [3.961, 4.339, 14.893], [9.189, 5.204, 14.082], [6.242, 8.561, 17.879], [9.838, 6.68, 13.438], [7.671, 5.712, 14.774], [3.086, 8.108, 16.156], [5.676, 2.315, 14.72], [2.285, 6.669, 17.276], [3.5, 8.743, 17.813]]}, "run_times": ["melt and quench of 2 cells with the learned potential PET-MAD, 64 runs (168 atoms): 2,217 to 6,016 s each on 4 vCPUs (AMD EPYC, Intel Xeon).", "r²SCAN relaxation, 128 runs (168 atoms): 144 to 1,282 s each on 16 vCPUs (AMD EPYC, Intel Xeon).", "HSE06 single point, 4 runs (168 atoms): 447 to 1,241 s each on 16 vCPUs (AMD EPYC, Intel Xeon)."]}